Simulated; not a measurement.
{"formula": "Zr2TaMo3", "space_group": "R-3m", "property": "relaxed structure and formation energy", "method": {"name": "r²SCAN", "program": "dft", "known_error": "On alloys and other crystals with few anions or none in our tests, it missed measured formation enthalpies by 0.05 eV per atom and volumes by 1.5% on average. Its competing phases and elements may have used any of our builds. Put on one zero, their energies agreed within 0.13 meV per atom in nine of ten, but about one magnetic run in fifty ended in another state."}, "notes": ["A learned potential took the relaxation's first steps, and DFT finished it. No distortion of lower symmetry was looked for, except any that an order of spins or orbitals brings, so the crystal may be unstable against one.", "The values with spin–orbit coupling rest on a further run, with no atom moved. All the others leave it out.", "The hull is built from a list of measured and predicted phases of these elements, in the same method. Most of those were relaxed by a learned potential and then loosely by DFT, which in a few left the potential's cell as it was.", "In our tests the cohesive energies of 22 transition metals missed by 0.4 eV per atom on average, and a compound carries its elements' errors in proportion.", "The states at the Fermi level are averaged over about 0.1 eV.", "The formation energy is relative to ω-Zr (lower in r²SCAN than its usual form), bcc Ta and bcc Mo.", "Our list of phases has no other structure of this formula, so none was compared."], "values": {"formation_energy_eV_per_atom": -0.134, "energy_above_hull_meV_per_atom": 0, "cohesive_energy_eV_per_atom": 6.17, "band_gap_eV": 0.0, "states_at_fermi_level_per_eV_per_atom": 0.6, "unenhanced_sommerfeld_coefficient_mJ_per_K2_per_mol_of_atoms": 1.42, "density_g_per_cm3": 9.62, "volume_Å3_per_atom": 18.73, "magnetic_order": "none", "formation_energy_with_spin_orbit_eV_per_atom": -0.136, "band_gap_with_spin_orbit_eV": 0.0, "states_at_fermi_level_with_spin_orbit_per_eV_per_atom": 0.61, "dimensions_of_bonding": 3, "is_polar": false, "nearest_neighbours_Å": {"Mo–Mo": 2.68, "Ta–Mo": 2.73, "Zr–Ta": 3.15}, "neighbours": {"Zr": "3 Ta at 3.15 Å, 9 Mo (6 at 3.16 and 3 at 3.22 Å) and 4 Zr (3 at 3.31 and 1 at 3.35 Å)", "Ta": "6 Mo at 2.73 Å and 6 Zr at 3.15 Å [icosahedron]", "Mo": "4 Mo at 2.68 Å, 2 Ta at 2.73 Å and 6 Zr (4 at 3.16 and 2 at 3.22 Å) [icosahedron]"}, "lowest_mixture_of_other_formulas": [{"formula": "Ta2Mo3", "space_group": "I4/mmm", "share_of_atoms": 0.417, "formation_energy_eV_per_atom": -0.199, "structure_is_from": "Alexandria"}, {"formula": "ZrMo2", "space_group": "Fd-3m", "share_of_atoms": 0.375, "formation_energy_eV_per_atom": -0.13, "structure_is_from": "the Materials Project"}, {"formula": "Zr", "share_of_atoms": 0.208}], "energy_above_that_mixture_meV_per_atom": -2}, "structure": {"cell": {"a": 5.369, "c": 13.501}, "sites": [["Zr", "6c", 0, 0, 0.3759], ["Ta", "3a", 0, 0, 0], ["Mo", "9d", 0.5, 0, 0.5]], "relaxed_in": "r²SCAN", "before_relaxation": {"source": "a guess, made by putting other elements into another crystal's structure, and relaxing or resizing it with learned potentials", "space_group": "R-3m", "cell": {"a": 5.406, "c": 13.405}, "sites": [["Zr", "6c", 0, 0, 0.3753], ["Ta", "3a", 0, 0, 0], ["Mo", "9d", 0.5, 0, 0.5]]}}, "notes_on_the_results": {"notes": ["The relaxed crystal is itself among the listed phases, one built by analogy with a form of Zr₂VMo₃.", "No lower state came from starting with parallel spins."]}, "run_times": {"relaxation_and_ground_state": ["The learned potential PET-MAD, first guess at the structure, which DFT may not use (6 atoms): 17 s on 4 vCPUs (AMD EPYC).", "r²SCAN single point, 5 runs (6 atoms): from 9 s (7×7×7 k-mesh, light settings) to 21 s (7×7×7 k-mesh, spin-polarised, light settings) on 4 vCPUs (Intel Xeon), summing to 74 s.", "r²SCAN relaxation (6 atoms, 7×7×7 k-mesh, 5 steps): 20 s on 4 vCPUs (Intel Xeon).", "r²SCAN single point with band energies (6 atoms, 432 k-points, bands at 189 k-points): 14 s on 4 vCPUs (Intel Xeon).", "r²SCAN single point with density of states (6 atoms, 196 k-points, 1,568-point k-mesh for the density of states): 15 s on 4 vCPUs (Intel Xeon).", "r²SCAN+SOC single point with density of states (6 atoms, 196 k-points, 1,568-point k-mesh for the density of states): 16 s on 16 vCPUs (AMD EPYC).", "Together these used 14 vCPU-minutes."]}}